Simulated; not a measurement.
{"formula": "LuVO4", "space_group": "I4_1/amd", "property": "a first look at the phonon spectrum and its stability", "method": {"name": "harmonic phonons in a learned potential, starting from the crystal as relaxed in r²SCAN", "program": "the learned potential PET-MAD", "settings": {"potential": "PET-MAD"}, "run_in": "PET-MAD", "by_quantity": ["standard entropy: PET-MAD, harmonic, on a structure that the potential relaxed and DFT didn't, at 298 K", "heat capacity: PET-MAD, harmonic, at constant volume, on a structure that the potential relaxed and DFT didn't, at 298 K", "highest phonon at Γ without LO–TO splitting: PET-MAD, harmonic, on a structure that the potential relaxed and DFT didn't"], "in_general": "The potential, and not DFT, relaxes the crystal. Force constants come from moving each atom in a supercell. A potential has no electric fields or spins, so the LO–TO splitting is missing. In PET-MAD, 14 of 217 non-magnetic crystals known at room temperature have imaginary modes, and nine in ten of the stable ones' entropies lie within 8% of measured ones (CRC Handbook; Robie and Hemingway, 1995). The potential gives the forces, and no DFT is run. Our own scripts relax the crystal, and find the force constants and frequencies at the calculated wavevectors. phonopy interpolates, and the scripts sum over its modes."}, "notes": ["Harmonic phonons in the learned potential PET-MAD, which learned r²SCAN, from moving each atom in a supercell at least 11 Å across. The potential itself relaxed the crystal, to 12.74 Å³ per atom, and every value here is for that structure, which DFT didn't relax. The potential has no electric fields, so a polar insulator's LO–TO splitting is missing, and the top of its spectrum may be too low.", "Dispersion: every mode's frequency in cm⁻¹ along three lines from Γ, in the reciprocal axes of the conventional cell, up to the wave that doubles the primitive cell. A point with * is interpolated."], "caution": "Some of these results are doubtful; see the notes after them.", "structure": {"origin_choice": 2, "cell": {"a": 7.016, "c": 6.215}, "sites": [["Lu", "4a", 0, 0.75, 0.125], ["V", "4b", 0, 0.25, 0.375], ["O", "16h", 0, 0.0631, 0.1996]], "relaxed_in": "r²SCAN", "starting_structure": "a measured one from the Crystallography Open Database"}, "values": {"has_no_imaginary_phonon_by_a_learned_potential": true, "lowest_optical_phonon_at_Γ_(negative_if_imaginary)_by_a_learned_potential_in_cm⁻¹": 86, "highest_phonon_at_Γ_without_the_LO_shift_by_a_learned_potential_in_cm⁻¹": 886, "lowest_phonon_among_the_waves_that_double_the_cell_(negative_if_imaginary)_by_a_learned_potential_in_cm⁻¹": 54, "most_imaginary_phonon_(negative_or_0_if_there_is_none)_by_a_learned_potential_in_cm⁻¹": 0, "top_of_the_phonon_spectrum_by_a_learned_potential_in_cm⁻¹": 930, "mean_phonon_frequency_by_a_learned_potential_in_cm⁻¹": 369, "ratio_of_the_lowest_phonon_gap's_upper_edge_to_its_lower_(1_if_there_is_no_gap)_by_a_learned_potential": 1.51, "zero-point_energy_by_a_learned_potential_in_meV_per_atom": 68.5, "vibrational_entropy_at_298_K_by_a_learned_potential_in_J/(K·mol_of_atoms)": 21.1, "harmonic_heat_capacity_at_298_K_by_a_learned_potential_in_J/(K·mol_of_atoms)": 18.8}, "notes_on_the_results": {"notes": ["Stability: no mode is imaginary at the wavevectors that were calculated. Between them the interpolation dips to 32i cm⁻¹ in a few modes, which is probably its own error.", "At Γ the optical modes are at 86, 107 (×2), 110, 156 (×2), 175 (×2), 180, 187, 244 (×2), 245 (×2), 253, 261, 302 (×2), 339, 364, 382 (×2), 430, 437, 472, 760 (×2), 788, 803, 813 (×2), 863 and 886 cm⁻¹. The whole spectrum's top is 930 cm⁻¹.", "On the zone's boundary, where a wave doubles the cell, the lowest mode at each point is 54 cm⁻¹ at q = (0, 0, 1), 70 cm⁻¹ at q = (1/2, 0, 1/2) and 77 cm⁻¹ at q = (1/2, 1/2, 0). The softest has 69% of its kinetic energy on Lu, 16% on O and 15% on V, and moves the atoms mostly perpendicular to c. Lu moves furthest. Here q is in the reciprocal axes of the conventional cell.", "Branches, with each element's share of their kinetic energy: 28 from 0 to 500 cm⁻¹ (64% O, 21% Lu, 15% V); 8 from 754 to 930 cm⁻¹ (77% O, 22% V). The gap between them is 254 cm⁻¹ wide, and the frequency of its upper edge is 1.51 times that of its lower edge.", "The mean frequency is 369 cm⁻¹. By element it is 122 for Lu, 416 for V and 418 for O. At 298 K the root-mean-square displacement along one axis, averaged over all directions, is 0.078 Å for Lu, 0.076 Å for V and 0.103 Å for O. No displacement here counts as a value, and each may be far off, since they rest on the longest waves, which the interpolation makes too soft.", "The zero-point energy is 68.5 meV per atom, and the vibrational free energy, with it, is 38 meV per atom at 298 K, −53 at 600 K and −228 at 1000 K. At 298 K the entropy is 21.1 and the heat capacity at constant volume 18.8 J/(K·mol of atoms), which is 75% of 3R. These leave out anharmonicity, thermal expansion and any part of the electrons or spins.", "Along (ζ, 0, 0), ζ = 0: 0 (×3), 86, 107 (×2), 110, 156 (×2), 175 (×2), 180, 187, 244 (×2), 245 (×2), 253, 261, 302 (×2), 339, 364, 382 (×2), 430, 437, 472, 760 (×2), 788, 803, 813 (×2), 863, 886; ζ = 1/2*: 11, 41, 102, 103, 119, 124, 131, 155, 172, 179, 181, 192, 196, 234, 242, 248, 252, 264, 267, 292, 313, 329, 335, 373, 391, 423, 437, 470, 763, 783, 799, 822, 827, 846, 873, 885; ζ = 1: 54 (×2), 95 (×2), 113 (×2), 166 (×2), 184 (×2), 194 (×2), 223 (×2), 249 (×2), 254 (×2), 276 (×2), 283 (×2), 365 (×2), 397 (×2), 467 (×2), 754 (×2), 819 (×2), 859 (×2), 873 (×2).", "Along (ζ, ζ, 0), ζ = 0: as above; ζ = 1/4*: 26i, 68, 81, 100, 106, 116, 126, 155, 169, 171, 185, 188, 192, 227, 245, 248, 251, 269, 274, 294, 306, 325, 361, 367, 383, 432, 434, 470, 762, 788, 801, 807, 817, 829, 879, 883; ζ = 1/2: 77 (×2), 108 (×2), 131 (×2), 152 (×2), 170 (×2), 188 (×2), 204 (×2), 252 (×2), 256 (×2), 294 (×2), 326 (×2), 331 (×2), 413 (×2), 452 (×2), 777 (×2), 809 (×2), 858 (×2), 879 (×2).", "Along (0, 0, ζ), ζ = 0: as above; ζ = 1/2*: 67 (×2), 78 (×2), 116, 117, 138 (×2), 152, 189, 189 (×2), 200, 238 (×2), 262, 263, 289 (×2), 309, 314 (×2), 343 (×2), 360, 407, 443, 500, 763 (×2), 784, 802 (×2), 849, 859, 929; ζ = 1: 54 (×2), 95 (×2), 113 (×2), 166 (×2), 184 (×2), 194 (×2), 223 (×2), 249 (×2), 254 (×2), 276 (×2), 283 (×2), 365 (×2), 397 (×2), 467 (×2), 754 (×2), 819 (×2), 859 (×2), 873 (×2)."], "on_the_method": {"caveats": ["Stability: no mode is imaginary at the wavevectors that were calculated. Between them the interpolation dips to 32i cm⁻¹ in a few modes, which is probably its own error."]}}, "run_times": {"this_calculation": ["The learned potential PET-MAD, relaxation, and finite-displacement phonons in a supercell (96 atoms, 72 displacements): 38 s on 4 vCPUs (AMD EPYC).", "phonopy, phonon spectrum and thermal properties from given force constants (12 atoms): 2 s on 4 vCPUs (AMD EPYC).", "phonopy, phonon dispersion from given force constants (12 atoms): 2 s on 4 vCPUs (AMD EPYC).", "Together these used 2.8 vCPU-minutes."]}}